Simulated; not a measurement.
{"reaction": "HfCl4 → HfCl3 + Cl", "what": "Loss of Cl from hafnium tetrachloride as a radical, in the gas", "about": "Each species is calculated as one uncharged molecule in vacuum, in its lowest form found, whatever its form in a real solid, liquid or vapour. Molecules are chosen to fill series, and some have never been made.", "series": ["Loss of Cl from MCl4 as a radical, in the gas", "Loss of X from HfCl3X as a radical, in the gas", "Loss of X from HfX4 as a radical, in the gas", "Loss of Cl from HfCl3Z as a radical, in the gas", "Loss of Cl from HfClZ3 as a radical, in the gas", "Loss of Cl from HfClₙ(OH)₄₋ₙ as a radical, in the gas", "Loss of Cl from HfClₙF₄₋ₙ as a radical, in the gas", "Loss of Cl from HfClₙ(OMe)₄₋ₙ as a radical, in the gas", "Loss of Cl from HfClₙ(NH2)₄₋ₙ as a radical, in the gas", "Loss of Cl from HfClₙ(NMe2)₄₋ₙ as a radical, in the gas", "Loss of Cl from HfClₙ(OiPr)₄₋ₙ as a radical, in the gas", "Loss of Cl from HfClₙCp₄₋ₙ as a radical, in the gas", "Loss of Cl from HfClₙ as a radical, in the gas"], "method": {"program": "The DFT code, in Gaussian basis sets, with all electrons and scalar relativity (X2C).", "structures": "Shapes, conformers and spins were searched with the learned potential OrbMol-v2. The lowest few of each spin were then relaxed in PBE0-D3(BJ), which also gave the harmonic vibrations. That used x2c-TZVPPall on C and H, and the energies' basis on other atoms.", "energies": "Single points on those structures, each with a search for lower electronic states, in x2c-TZVPPall (quadruple zeta from K on) with added diffuse functions, and with no counterpoise correction. Open shells are unrestricted, and so is a singlet where that lowers it. Each species has the spin that is lowest in ωB97M-V, which is the main method. ωB97M(2) is a double hybrid. Its second-order term can fail badly for a partly filled d shell, above all in the first row.", "CCSD(T)": "On restricted Hartree–Fock orbitals, in x2c-TZVPPall, plus MP2's change on going to x2c-QZVPPall with added diffuse functions. Hf to Hg instead have cc-pwCVTZ-PP and cc-pwCVQZ-PP, with core potentials. The valence is correlated, with any shells just under it, and the rest is frozen. It isn't extrapolated to a complete basis.", "thermal_terms": "An ideal gas at 1 bar, of rigid rotors with PBE0-D3(BJ)'s unscaled harmonic vibrations. The entropy of modes under about 100 cm⁻¹ is damped by Grimme's formula. Only one conformer counts, so entropies and free energies of floppy molecules are rough. All the methods share these terms, and the spin–orbit shift.", "charges_and_bond_orders": "Intrinsic charges and spin populations come from the DFT code's own form of intrinsic atomic orbitals, and bond orders are Wiberg–Mayer indices in similar orbitals.", "spin_orbit_coupling": "Its shift is that of self-consistent two-component PBE0, in a triple-zeta basis with spin–orbit core potentials on heavy atoms. A light degenerate radical has its first-order lowering instead, and a free F, Cl or Br atom has its hydride's shift plus that lowering (an atom's from the DFT code's built-in PBE atom)."}, "check_against_measurements": "This reaction counts as unchecked, as the check had too few cases like it. On 30 measured transition metals' bond enthalpies (nearly all to F, Cl or methyl, and none of them to Zr or Hf), ωB97M-V is off by a mean of 18 kJ/mol (4.8%), and passes the marks that were set beforehand.", "check_of_the_search": "Of 139 random reactions that were searched again, with 2.5 times the effort and other random starts, 0 of 263 species and 2 of 32 saddles came out over 4 kJ/mol lower. The largest fall in a barrier was 41 kJ/mol (13%). The reaction enthalpies moved by a mean of 0.1 kJ/mol (0.04%). That leaves out 1 whose repeat hadn't ended.", "products_less_reactants": {"enthalpy_at_298_K_kJ_per_mol": {"ωB97M-V": 503.4, "PBE0-D3(BJ)": 499.5, "r²SCAN-D4": 505.4, "ωB97M(2)": 502.4, "CCSD(T)": 501.2}, "agreement": "The 5 values agree on its sign. They span 6 kJ/mol, or 1% of ωB97M-V's.", "its_parts_kJ_per_mol": {"ωB97M-V electronic energy": 509.8, "spin–orbit shift": -4.3, "PBE0-D3(BJ) zero-point energy": -4.2, "heating to 298 K": 2.1}, "PBE0-D3(BJ)_entropy_at_298_K_J_per_mol_K": 144, "ωB97M-V_Gibbs_energy_at_1_bar_kJ_per_mol": {"298 K": 461, "500 K": 431, "700 K": 402}, "D3(BJ)_dispersion's_part_of_PBE0's_value_kJ_per_mol": 7.3}, "the_broken_bond_in_PBE0-D3(BJ)": {"ligand": "Cl", "distances_Å": {"Hf–Cl": 2.302}, "bond_order": 1.08, "relaxed_force_constant_N_per_m": 263, "ligand's_intrinsic_charge_e": -0.31, "ligand's_Bader_charge_e": -0.61, "electronic_energy_to_part_the_unrelaxed_fragments_kJ_per_mol": 531, "their_relaxation_afterwards_kJ_per_mol": {"the rest": -26, "the ligand": 0}}, "ceilings_on_the_rate": {"method": "A rough ceiling, as no path was searched: the equilibrium constant, times the rate at which the two products would rejoin if every collision of hard spheres 5 Å across did so, and at most kT/h. A barrier to rejoining, a change of spin or the need to line up makes the real rate lower, perhaps by powers of ten. It's the forward rate alone, in the high-pressure limit, so a small molecule at a reactor's pressure can be far slower, and a surface far faster. The rates aren't checked against measurements, and an error of 10 kJ/mol changes one 8-fold at 300 °C. The methods share their entropies, whose error can be tenfold too, and isn't in the spread.", "200 °C": {"log10_of_the_rate_per_s": {"ωB97M-V": -38.2, "PBE0-D3(BJ)": -37.8, "r²SCAN-D4": -38.4, "ωB97M(2)": -38.1, "CCSD(T)": -38.0}, "spread_across_methods_in_powers_of_ten": 0.6, "in_ωB97M-V": {"set_by": "the products' parting", "ΔH_kJ_per_mol": 503, "log10_of_the_prefactor_of_exp(−ΔH/RT)_per_s": 17.3}}, "300 °C": {"log10_of_the_rate_per_s": {"ωB97M-V": -28.6, "PBE0-D3(BJ)": -28.2, "r²SCAN-D4": -28.7, "ωB97M(2)": -28.5, "CCSD(T)": -28.4}, "spread_across_methods_in_powers_of_ten": 0.5, "in_ωB97M-V": {"set_by": "the products' parting", "ΔH_kJ_per_mol": 503, "log10_of_the_prefactor_of_exp(−ΔH/RT)_per_s": 17.3}}, "400 °C": {"log10_of_the_rate_per_s": {"ωB97M-V": -21.8, "PBE0-D3(BJ)": -21.5, "r²SCAN-D4": -21.9, "ωB97M(2)": -21.7, "CCSD(T)": -21.6}, "spread_across_methods_in_powers_of_ten": 0.5, "in_ωB97M-V": {"set_by": "the products' parting", "ΔH_kJ_per_mol": 503, "log10_of_the_prefactor_of_exp(−ΔH/RT)_per_s": 17.3}}}, "species": [{"species": "HfCl4", "name": "hafnium tetrachloride", "formula": "Cl4Hf", "spin": "singlet", "starts_relaxed": {"by the learned potential": 16, "by DFT, until clearly higher": 3}, "in_PBE0-D3(BJ)": {"bonds_to_the_centre": [{"ligand": "Cl", "count": 4, "distances_Å": {"Hf–Cl": 2.302}, "bond_order": 1.08, "relaxed_force_constant_N_per_m": 263, "ligand's_intrinsic_charge_e": -0.31}], "angles_degrees": {"Cl–Hf–Cl": [109, 110]}, "centre's_charge_e": {"intrinsic": 1.23, "Bader": 2.42}, "dipole_moment_D": 0.0, "highest_filled_level_eV": -9.7, "orbital_gap_eV": 7.6, "zero_point_energy_kJ_per_mol": 12.5, "entropy_at_298_K_J_per_mol_K": 368, "strongest_harmonic_infrared_bands_[cm⁻¹,km/mol]": [[103, 8], [397, 250]], "atoms_Å": "Hf 0.000 0.000 0.000; Cl 0.549 -2.233 0.125; Cl 0.094 0.694 -2.193; Cl 1.488 1.227 1.257; Cl -2.131 0.312 0.813"}}, {"species": "HfCl3", "name": "hafnium trichloride", "formula": "Cl3Hf", "spin": "doublet", "⟨S²⟩_in_ωB97M-V": 0.751, "starts_relaxed": {"by the learned potential": 16, "by DFT, until clearly higher": 5}, "in_PBE0-D3(BJ)": {"bonds_to_the_centre": [{"ligand": "Cl", "count": 3, "distances_Å": {"Hf–Cl": 2.307}, "bond_order": 1.06, "relaxed_force_constant_N_per_m": 251, "ligand's_intrinsic_charge_e": -0.33}], "angles_degrees": {"Cl–Hf–Cl": [120]}, "centre's_charge_e": {"intrinsic": 1.0, "Bader": 1.93}, "centre's_intrinsic_spin_population": 1.05, "dipole_moment_D": 0.0, "highest_filled_level_eV": -6.13, "orbital_gap_eV": 3.63, "zero_point_energy_kJ_per_mol": 8.3, "entropy_at_298_K_J_per_mol_K": 347, "strongest_harmonic_infrared_bands_[cm⁻¹,km/mol]": [[393, 173]], "atoms_Å": "Hf 0.000 0.000 0.000; Cl 0.525 -2.243 0.124; Cl -2.089 0.659 -0.722; Cl 1.567 1.585 0.594"}}, {"species": "Cl", "name": "chlorine atom", "formula": "Cl", "smiles": "[Cl]", "spin": "doublet", "⟨S²⟩_in_ωB97M-V": 0.752}], "run_times": ["search over shapes, conformers and spins, with the learned potential OrbMol-v2, 2 runs (4 to 5 atoms): 13 to 19 s each on 4 vCPUs (AMD EPYC).", "PBE0-D3(BJ) relaxations and vibrations, in the DFT code, 3 runs (1 to 5 atoms): 5 to 500 s each on 4 vCPUs (AMD EPYC, Intel Xeon).", "single points in four functionals, with PBE0's charges and bond orders, in the DFT code, 3 runs (1 to 5 atoms): 7 to 69 s each on 4 vCPUs (AMD EPYC, Intel Xeon).", "PBE0 single points without and with spin–orbit coupling, in the DFT code, 3 runs (2 to 5 atoms): 3 to 28 s each on 4 vCPUs (AMD EPYC).", "CCSD(T) in a triple-zeta basis, and MP2 in a quadruple-zeta one, in the DFT code (5 atoms): 23 s on 16 vCPUs (AMD EPYC).", "CCSD(T) in a triple-zeta basis, and MP2 in a quadruple-zeta one, in the DFT code (4 atoms): 118 s on 8 vCPUs (AMD EPYC).", "CCSD(T) in a triple-zeta basis, and MP2 in a quadruple-zeta one, in the DFT code (1 atoms): 4 s on 4 vCPUs (AMD EPYC).", "PBE0-D3(BJ) single points of the two unrelaxed fragments, in the DFT code (4 atoms): 9 s on 4 vCPUs (AMD EPYC)."]}